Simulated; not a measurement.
{"formula": "Y5Cu4Au", "space_group": "P4/mmm", "property": "Bader charges", "method": {"name": "r²SCAN, with Bader's analysis of the density", "program": "our DFT code", "known_error": "In our tests on over 100 crystals, our DFT code's and VASP's mean charges of an element differed by 0.01 e in the median, and by about 0.3 e at most, in perchlorates, where our DFT code's match a calculation with all the electrons."}, "notes": ["Sites are numbered by element in the order of the structure's list, and are given only where an element's atoms differ by 0.05 e or more.", "A Bader charge is not an oxidation state: in a salt it's usually smaller, and in an alloy it also counts how the atoms share the space.", "Our own script averages the atoms' charges, and gives any maximum of the density on a bond between two like atoms of a non-metal or metalloid to those atoms.", "Electrons between the atoms, as in an electride, count as an atom's unless the density has a maximum there.", "The values leave out spin–orbit coupling."], "structure": {"cell": {"a": 3.493, "c": 17.43}, "sites": [["Y", "1a", 0, 0, 0], ["Y", "2g", 0, 0, 0.1975], ["Y", "2g", 0, 0, 0.3947], ["Cu", "2h", 0.5, 0.5, 0.0982], ["Cu", "2h", 0.5, 0.5, 0.2953], ["Au", "1d", 0.5, 0.5, 0.5]], "relaxed_in": "r²SCAN", "starting_structure": "a calculated one from the Alexandria database"}, "values": {"mean_charges_e": {"Y": 1.55, "Cu": -1.5, "Au": -1.75}, "charges_of_unlike_sites_e": {"Y1": 1.51, "Y2": 1.51, "Y3": 1.62}, "mean_basin_volumes_Å3": {"Y": 16.5, "Cu": 25.0, "Au": 29.9}}, "ground_state": {"method": "r²SCAN", "program": "our DFT code", "energy_above_hull_meV_per_atom": 27, "magnetic_order": "none"}, "run_times": {"this_property": ["Our DFT code, r²SCAN single point with Bader charges (10 atoms, 392 k-points): 30 s on 4 vCPUs (AMD EPYC)."]}}